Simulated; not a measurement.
{"formula": "VCrAlC", "space_group": "P-6m2", "property": "relaxed structure and formation energy", "method": {"name": "r²SCAN", "program": "dft", "known_error": "On magnetic metals in our tests, it missed measured formation enthalpies by 0.08 eV per atom and volumes by 2% on average. Its competing phases and elements may have used any of our builds. Put on one zero, their energies agreed within 0.13 meV per atom in nine of ten, but about one magnetic run in fifty ended in another state."}, "notes": ["A learned potential took the relaxation's first steps, and DFT finished it. No distortion of lower symmetry was looked for, except any that an order of spins or orbitals brings, so the crystal may be unstable against one.", "The hull is built from a list of measured and predicted phases of these elements, in the same method. Most of those were relaxed by a learned potential and then loosely by DFT, which in a few left the potential's cell as it was.", "In our tests the cohesive energies of 22 transition metals missed by 0.4 eV per atom on average, and a compound carries its elements' errors in proportion.", "The states at the Fermi level are averaged over about 0.1 eV.", "A label such as Al1 counts that element's sites, in the structure's order.", "The formation energy is relative to bcc V, antiferromagnetic bcc Cr, fcc Al and graphite.", "r²SCAN puts the magnetic metals Cr, Fe and Co too low in energy beside many of their compounds, so one that has been made can seem unstable, most of all where that element is among its competing phases. In our tests, the formation energies of CoSb, Co₂P, Zr₂Co, HfCo₂, FeGe, FeSi and Cr₃Si lay about 0.1 to 0.2 eV per atom above measured ones, but those of Pt's alloys with Cr or Fe (CrPt₃, FePt, FePt₃ and Fe₃Pt) lay about as far below.", "r²SCAN can give a metal moments that are too large, or that the real one lacks, and can choose the wrong order."], "caution": "Some of these results are doubtful; see the notes after them.", "structure": {"cell": {"a": 2.877, "c": 12.938}, "sites": [["V", "2g", 0, 0, 0.3335], ["Cr", "2h", "1/3", "2/3", 0.1628], ["Al", "1a", 0, 0, 0], ["Al", "1d", "1/3", "2/3", 0.5], ["C", "2i", "2/3", "1/3", 0.2467]], "relaxed_in": "r²SCAN", "before_relaxation": {"source": "a calculated one from the Open Quantum Materials Database", "space_group": "P-6m2", "cell": {"a": 2.88, "c": 12.85}, "sites": [["V", "2g", 0, 0, 0.3322], ["Cr", "2h", "1/3", "2/3", 0.1628], ["Al", "1a", 0, 0, 0], ["Al", "1d", "1/3", "2/3", 0.5], ["C", "2i", "2/3", "1/3", 0.2438]]}}, "values": {"formation_energy_eV_per_atom": -0.359, "energy_above_hull_meV_per_atom": 61, "cohesive_energy_eV_per_atom": 5.2, "band_gap_eV": 0.0, "states_at_fermi_level_per_eV_per_atom": 0.43, "unenhanced_sommerfeld_coefficient_mJ_per_K2_per_mol_of_atoms": 1.01, "density_g_per_cm3": 5.08, "volume_Å3_per_atom": 11.59, "magnetic_order": "antiferromagnetic", "kind_of_order_is_decided_in_this_method": true, "net_moment_μB_per_formula_unit": 0.0, "dimensions_of_bonding": 3, "is_polar": false, "nearest_neighbours_Å": {"Cr–C": 1.98, "V–C": 2.01, "Cr–Al": 2.68, "V–Al": 2.72}, "neighbours": {"V": "3 C at 2.01 Å, 3 Al at 2.72 Å, 3 Cr at 2.76 Å and 6 V at 2.88 Å", "Cr": "3 C at 1.98 Å, 3 Al at 2.68 Å, 3 V at 2.76 Å and 6 Cr at 2.88 Å", "Al1": "6 Cr at 2.68 Å and 6 Al at 2.88 Å [anticuboctahedron]", "Al2": "6 V at 2.72 Å and 6 Al at 2.88 Å [anticuboctahedron]", "C": "3 Cr at 1.98 Å and 3 V at 2.01 Å [CCr₃V₃ octahedron]"}, "lowest_mixture_of_other_formulas": [{"formula": "V6C5", "space_group": "P3_112", "share_of_atoms": 0.418, "formation_energy_eV_per_atom": -0.662, "structure_is_from": "the Materials Project"}, {"formula": "CrAl", "space_group": "Pm-3m", "share_of_atoms": 0.413, "formation_energy_eV_per_atom": -0.232, "structure_is_by_analogy": true}, {"formula": "VCr2AlC2", "space_group": "P6_3/mmc", "share_of_atoms": 0.13, "formation_energy_eV_per_atom": -0.304, "structure_is_from": "our own calculations"}, {"formula": "Al4C3", "space_group": "R-3m", "share_of_atoms": 0.038, "formation_energy_eV_per_atom": -0.22, "structure_is_from": "the Materials Project"}], "energy_above_that_mixture_meV_per_atom": 61}, "notes_on_the_results": {"notes": ["Through its 3 C, V shares edges with 3 Cr, and corners with 6 V (V–C–V 92°) and 3 Cr. Through its 3 C, Cr shares edges with 3 V, and corners with 3 V and 6 Cr (Cr–C–Cr 93°). That count leaves out Al.", "Another structure of this formula, one from the Materials Project in space group P-3m1, lies 14 meV per atom above the crystal.", "A non-collinear magnetic order, of which none was calculated, is likely to be lower.", "In its magnetic order, a distortion strains the crystal by up to 0.3% and shifts atoms by up to 0.01 Å, which is averaged out in the structure that is given."]}, "run_times": {"relaxation_and_ground_state": ["The learned potential PET-OMat, first guess at the structure, which DFT may not use (8 atoms): 10 s on 4 vCPUs (AMD EPYC).", "r²SCAN single point, 12 runs (8 atoms): from 10 s (588 k-points, light settings) to 40 s (507 k-points, spin-polarised, light settings) on 4 vCPUs, summing to 3.8 min.", "r²SCAN single point, 15 runs (spin-polarised): from 13 s (16 atoms, 294 k-points, light settings) to 2.3 min (32 atoms, 400 k-points) on 16 vCPUs, summing to 9.4 min.", "r²SCAN relaxation, 5 runs (spin-polarised): from 8 s (8 atoms, 507 k-points, 7 steps) to 36 s (16 atoms, 294 k-points, 8 steps) on 16 vCPUs, summing to 1.7 min.", "r²SCAN single point (8 atoms, 588 k-points, spin-polarised, light settings): 73 s on 4 vCPUs (Intel Xeon).", "r²SCAN single point with band energies (32 atoms, 400 k-points, bands at 130 k-points, spin-polarised): 2.0 min on 16 vCPUs (AMD EPYC).", "Together these used 3.8 vCPU-hours."]}}